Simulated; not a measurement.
{"material": "amorphous SiO₂/largely crystalline HfO₂ with an oxide layer of 75% Al and 25% Sr", "family": "dipole layers between amorphous silica and largely crystalline hafnia", "design": {"dopant": "Al", "codopant": "Sr", "share": 25}, "added_cations_1e14_per_cm2": {"Al": 5.44, "Sr": 1.81}, "method": "Learned potentials made this structure. NEP89 quenched the two films, and PET-MAD relaxed them, and then, with every mass set to 25 u, melted the middle of the stack at 5000 K, held it at 3200 K for 4.5 ps, cooled it to 1400 K in 9 ps and then to 100 K, and relaxed it. r²SCAN at 500 eV (PAW, Γ point, dipole correction) then relaxed it for up to 12 steps, towards 0.12 eV/Å. Atoms tagged 0 stayed where the potentials put them, and those tagged 2 moved as one body. The undoped stacks' and crystalline oxides' values were calculated beforehand in the DFT code, with the same PAW files. A threshold shift is the vacuum step of a blank, which is the same stack with a layer of HfO₂, less this stack's.", "check_against_measurements": "This method missed its check: for six elements, differences between mean shifts were 0.32 V off, where 0.25 was allowed and predicting no change gives 0.44. That supports a large change's direction, and not its size. The other quantities are unchecked. Measured with Al alone, in other stacks: +40 mV for each 10¹⁴/cm² (Suarez-Segovia et al., IEEE Electron Device Letters), and +0.12 V for 0.56 nm of its oxide (Zheng et al., IEEE Transactions on Electron Devices, 2022). Measured with Sr alone, in other stacks: the most negative of five caps of unknown dose (Kirsch et al., Applied Physics Letters, 2008), whose shifts were 0.25 to 0.6 V in size (Sivasubramani et al., VLSI Symposium 2007).", "limits": "There is no silicon channel, gate metal or fixed charge, and the layer was put at the interface by hand. The potentials have no explicit long-range electrostatics. PET-MAD's energies favour large dipoles more than r²SCAN's do, so it probably exaggerates differences between layers. The slab's free faces can set its gap. The melt's height is fixed by an assumed volume for each oxide, which the added thickness mostly repeats.", "note": "This is one small glass. Its step scatters from glass to glass by 0.6 to 1.2 V, depending on the layer, so only the mean of many is a prediction. A state's shares are as the DFT code divides it among the atoms, and another division would give other shares.", "zero_of_the_shifts": "The blank only adds HfO₂ to HfO₂, which should shift nothing, yet its vacuum step lies 0.26 ± 0.05 V from that of the stack with no layer, for an unknown cause. So the zero of these shifts is unsure by about that much, and those from the blank were mostly more negative than the measured ones. This layer's mean shift is negative from the blank and positive from the stack with no layer, so the calculation doesn't show which way it moves a threshold.", "threshold_shift_of_all_cells_V": {"mean": -0.218, "standard_error": 0.081, "cells": 128, "mean_from_the_stack_with_no_layer": 0.046}, "r2SCAN": {"vacuum_step_hafnia_less_silica_eV": -1.954, "slab_gap_eV": 3.641, "highest_filled_state_shares": {"O": 0.94, "Si": 0.04, "Hf": 0.0, "Al": 0.0, "Sr": 0.02}, "lowest_empty_state_shares": {"O": 0.39, "Si": 0.0, "Hf": 0.61, "Al": 0.0, "Sr": 0.0}, "threshold_shift_V": 0.01, "largest_force_left_eV_per_angstrom": 0.101, "dopants": {"Al": {"effective_coordination_number": 3.97, "oxygen_bond_angstrom": 1.782, "share_of_its_oxygens_on_Si": 0.36, "share_of_its_oxygens_on_Hf": 0.64}, "Sr": {"effective_coordination_number": 5.27, "oxygen_bond_angstrom": 2.545, "share_of_its_oxygens_on_Si": 0.55, "share_of_its_oxygens_on_Hf": 0.55}}, "Si_O_Si_bridges": 42, "oxygens_on_one_Si": 12, "O_O_bonds": 0}, "structure_from_the_learned_potentials": {"cell_angstrom": [10.5, 10.5, 29.0], "elements": "O O O O O Si Si O Si Si Si Si O O O O O O Si O O O Si O Si Si O Si Si O O O O O O Si O O O O Si O O O O Si Si Si O O O Si Si Si O O O O O O O Si O O O Si O O Si Si O O Hf Hf O Hf Hf O Hf O O O O O Hf O O O O Hf O O Hf Hf Hf Hf Hf O Hf O O Hf Hf O O O O O O O O Hf O O Hf O Hf O O O O O Hf O O Hf O O O O O Hf O O O O Hf O Hf O O O Hf O O Al O Al O O O O O Al O Al O Sr O Al Al Sr O", "tags": "1110001010101101001111000100110001011100111010110101001111011100011100002121211222111211111221211111222121112222222222212111111221222111211212221111111111111111111", "positions_angstrom": [[7.323, 0.53, 10.173], [1.101, 7.803, 9.914], [9.222, 6.325, 10.488], [3.056, 2.138, 5.554], [9.836, 2.84, 7.846], [6.588, 8.017, 8.803], [8.636, 5.268, 11.612], [6.633, 6.939, 7.599], [2.644, 8.252, 9.607], [5.746, 5.693, 7.111], [4.324, 3.884, 11.059], [9.728, 3.36, 6.292], [9.569, 9.881, 10.686], [3.099, 3.007, 14.716], [7.892, 8.933, 8.648], [5.287, 10.088, 11.586], [4.562, 0.267, 6.721], [6.863, 2.815, 7.786], [5.796, 6.389, 11.39], [2.865, 3.441, 10.462], [7.027, 5.357, 11.714], [6.338, 7.385, 10.255], [1.737, 2.535, 6.387], [1.404, 1.349, 7.463], [3.181, 6.99, 6.966], [0.339, 6.388, 10.192], [0.522, 5.616, 8.795], [4.098, 9.515, 7.587], [9.315, 10.232, 12.253], [3.174, 0.106, 13.19], [2.936, 9.624, 8.739], [5.341, 8.984, 8.476], [10.031, 4.957, 6.417], [1.531, 2.15, 12.285], [1.696, 6.51, 6.565], [2.098, 2.039, 10.741], [3.202, 8.687, 11.09], [4.644, 5.462, 14.54], [3.284, 7.019, 8.601], [5.412, 4.876, 8.472], [3.69, 10.144, 11.699], [0.723, 1.824, 9.897], [4.537, 5.48, 10.928], [1.871, 3.975, 7.156], [3.134, 0.829, 10.708], [6.883, 3.196, 6.192], [0.355, 5.592, 13.106], [4.436, 3.862, 14.22], [3.531, 8.483, 6.465], [0.487, 4.032, 13.67], [0.426, 2.668, 5.431], [5.106, 7.051, 14.302], [5.512, 3.273, 8.586], [0.095, 1.511, 8.419], [9.265, 3.788, 11.489], [9.2, 5.811, 13.07], [0.942, 5.707, 11.567], [0.972, 6.662, 14.056], [6.562, 4.777, 6.062], [6.527, 1.754, 12.549], [7.733, 9.941, 12.546], [8.521, 10.182, 9.467], [9.449, 0.382, 8.321], [4.343, 6.039, 6.386], [8.344, 2.953, 5.584], [6.659, 0.445, 11.706], [5.399, 3.024, 10.174], [5.333, 7.199, 12.702], [0.892, 5.282, 7.257], [4.426, 1.811, 6.344], [4.299, 2.592, 7.768], [5.72, 2.302, 5.496], [7.429, 1.713, 23.139], [7.13, 8.918, 16.208], [2.176, 0.569, 23.558], [0.385, 8.314, 19.421], [3.928, 1.72, 23.138], [5.705, 10.28, 15.928], [0.154, 9.937, 14.981], [2.173, 5.823, 23.566], [0.425, 2.973, 21.56], [9.176, 8.263, 23.507], [6.582, 7.339, 14.974], [9.139, 1.84, 19.003], [3.842, 2.809, 19.533], [5.68, 0.569, 23.561], [6.648, 7.658, 17.697], [1.805, 5.319, 16.163], [9.714, 6.377, 16.486], [7.471, 3.318, 19.084], [8.753, 9.927, 15.488], [0.423, 5.498, 21.751], [3.923, 6.973, 23.136], [0.664, 3.339, 15.892], [9.176, 9.631, 22.029], [4.811, 2.038, 16.692], [7.485, 8.342, 19.319], [0.312, 9.985, 18.126], [0.391, 2.921, 19.345], [3.235, 0.646, 16.111], [9.173, 5.821, 23.569], [0.425, 1.716, 23.139], [5.677, 9.634, 22.033], [3.776, 3.588, 17.611], [5.675, 5.825, 23.565], [2.225, 9.331, 19.849], [4.202, 1.147, 18.506], [5.625, 3.129, 15.086], [7.428, 0.248, 21.741], [5.675, 3.011, 23.513], [9.177, 3.008, 23.521], [2.175, 9.637, 22.03], [2.172, 8.264, 23.502], [0.425, 8.224, 21.549], [7.426, 6.97, 23.138], [0.425, 0.251, 21.743], [9.175, 4.38, 22.046], [7.435, 2.971, 21.56], [5.672, 8.265, 23.508], [2.032, 1.63, 19.715], [3.926, 8.225, 21.55], [9.169, 9.544, 19.976], [2.502, 5.32, 18.048], [2.233, 4.199, 19.808], [10.348, 9.374, 13.144], [2.259, 0.388, 18.092], [7.876, 4.792, 17.862], [7.43, 8.22, 21.551], [3.925, 5.497, 21.753], [4.029, 6.398, 18.717], [3.929, 0.251, 21.745], [5.676, 4.385, 22.043], [2.178, 3.01, 23.513], [9.486, 1.295, 12.742], [1.105, 8.548, 15.901], [9.273, 4.233, 19.934], [0.424, 6.972, 23.135], [5.647, 3.808, 19.892], [3.953, 8.228, 19.316], [9.174, 0.564, 23.559], [5.667, 9.111, 19.894], [7.428, 5.497, 21.752], [2.173, 4.384, 22.042], [3.928, 2.973, 21.556], [6.533, 2.276, 17.618], [10.327, 2.799, 12.478], [9.204, 7.094, 19.14], [4.03, 9.543, 15.942], [1.081, 2.019, 17.437], [3.512, 9.145, 17.607], [0.937, 1.345, 14.826], [0.333, 4.382, 17.924], [1.409, 6.936, 18.544], [2.407, 1.559, 13.848], [4.096, 8.117, 14.947], [9.232, 0.176, 18.576], [9.303, 3.201, 15.621], [7.825, 5.209, 15.431], [4.417, 3.563, 12.635], [0.795, 6.801, 15.776], [9.442, 5.601, 18.119], [7.627, 1.577, 14.562], [7.835, 9.852, 17.957]]}, "structure_after_r2SCAN": {"cell_angstrom": [10.5, 10.5, 29.0], "elements": "O O O O O Si Si O Si Si Si Si O O O O O O Si O O O Si O Si Si O Si Si O O O O O O Si O O O O Si O O O O Si Si Si O O O Si Si Si O O O O O O O Si O O O Si O O Si Si O O Hf Hf O Hf Hf O Hf O O O O O Hf O O O O Hf O O Hf Hf Hf Hf Hf O Hf O O Hf Hf O O O O O O O O Hf O O Hf O Hf O O O O O Hf O O Hf O O O O O Hf O O O O Hf O Hf O O O Hf O O Al O Al O O O O O Al O Al O Sr O Al Al Sr O", "tags": "1110001010101101001111000100110001011100111010110101001111011100011100002121211222111211111221211111222121112222222222212111111221222111211212221111111111111111111", "positions_angstrom": [[7.408, 0.516, 10.217], [1.13, 7.796, 9.943], [9.262, 6.314, 10.508], [3.056, 2.138, 5.554], [9.836, 2.84, 7.846], [6.588, 8.017, 8.803], [8.696, 5.203, 11.584], [6.633, 6.939, 7.599], [2.663, 8.238, 9.597], [5.746, 5.693, 7.111], [4.36, 3.792, 11.063], [9.728, 3.36, 6.292], [9.633, 9.781, 10.642], [3.09, 2.861, 14.645], [7.892, 8.933, 8.648], [5.384, 10.042, 11.589], [4.562, 0.267, 6.721], [6.863, 2.815, 7.786], [5.846, 6.296, 11.349], [2.902, 3.372, 10.449], [7.087, 5.276, 11.653], [6.34, 7.339, 10.234], [1.737, 2.535, 6.387], [1.404, 1.349, 7.463], [3.181, 6.99, 6.966], [0.373, 6.373, 10.197], [0.522, 5.616, 8.795], [4.098, 9.515, 7.587], [9.416, 10.112, 12.215], [3.246, -0.015, 13.148], [2.936, 9.624, 8.739], [5.341, 8.984, 8.476], [10.031, 4.957, 6.417], [1.588, 2.024, 12.24], [1.696, 6.51, 6.565], [2.16, 1.956, 10.703], [3.297, 8.626, 11.054], [4.821, 5.235, 14.509], [3.284, 7.019, 8.601], [5.412, 4.876, 8.472], [3.786, 10.072, 11.66], [0.756, 1.78, 9.894], [4.571, 5.385, 10.944], [1.871, 3.975, 7.156], [3.226, 0.77, 10.681], [6.883, 3.196, 6.192], [0.426, 5.454, 13.067], [4.497, 3.644, 14.212], [3.531, 8.483, 6.465], [0.547, 3.89, 13.592], [0.426, 2.668, 5.431], [5.231, 6.838, 14.26], [5.512, 3.273, 8.586], [0.095, 1.511, 8.419], [9.321, 3.72, 11.423], [9.271, 5.698, 13.056], [0.993, 5.634, 11.528], [1.096, 6.481, 14.029], [6.562, 4.777, 6.062], [6.66, 1.662, 12.628], [7.835, 9.831, 12.54], [8.56, 10.152, 9.467], [9.449, 0.382, 8.321], [4.343, 6.039, 6.386], [8.344, 2.953, 5.584], [6.764, 0.378, 11.745], [5.442, 2.967, 10.164], [5.398, 7.082, 12.676], [0.892, 5.282, 7.257], [4.426, 1.811, 6.344], [4.299, 2.592, 7.768], [5.72, 2.302, 5.496], [7.65, 1.307, 23.073], [7.343, 8.678, 16.143], [2.397, 0.163, 23.493], [0.623, 7.979, 19.368], [4.149, 1.314, 23.073], [5.857, 10.015, 15.931], [0.362, 9.694, 14.923], [2.394, 5.417, 23.501], [0.646, 2.567, 21.494], [9.397, 7.857, 23.442], [6.713, 7.156, 14.894], [9.358, 1.492, 18.953], [4.063, 2.467, 19.469], [5.901, 0.163, 23.496], [7.093, 7.252, 17.523], [2.048, 5.098, 16.122], [9.968, 6.082, 16.488], [7.709, 2.955, 19.015], [8.968, 9.686, 15.464], [0.644, 5.092, 21.686], [4.144, 6.567, 23.071], [0.855, 3.1, 15.855], [9.397, 9.224, 21.964], [5.064, 1.634, 16.665], [7.72, 7.962, 19.223], [0.513, 9.665, 18.086], [0.621, 2.589, 19.274], [3.387, 0.354, 16.108], [9.394, 5.415, 23.504], [0.646, 1.31, 23.074], [5.898, 9.228, 21.968], [3.989, 3.232, 17.554], [5.896, 5.419, 23.5], [2.427, 9.022, 19.817], [4.444, 0.807, 18.478], [5.644, 2.839, 15.064], [7.649, -0.158, 21.676], [5.896, 2.605, 23.448], [9.397, 2.602, 23.456], [2.396, 9.231, 21.964], [2.393, 7.858, 23.436], [0.646, 7.818, 21.484], [7.647, 6.564, 23.073], [0.646, -0.155, 21.678], [9.396, 3.974, 21.981], [7.656, 2.565, 21.495], [5.893, 7.859, 23.442], [2.249, 1.298, 19.658], [4.147, 7.819, 21.484], [9.37, 9.174, 19.909], [2.789, 4.981, 17.979], [2.464, 3.862, 19.753], [10.464, 9.236, 13.077], [2.448, 0.073, 18.052], [8.102, 4.461, 17.842], [7.651, 7.814, 21.486], [4.146, 5.091, 21.688], [4.364, 6.034, 18.568], [4.15, -0.155, 21.68], [5.896, 3.979, 21.978], [2.398, 2.604, 23.448], [9.591, 1.179, 12.675], [1.303, 8.31, 15.877], [9.504, 3.868, 19.871], [0.645, 6.566, 23.07], [5.88, 3.425, 19.828], [4.104, 7.822, 19.255], [9.395, 0.158, 23.494], [5.87, 8.64, 19.79], [7.648, 5.091, 21.687], [2.394, 3.978, 21.977], [4.148, 2.567, 21.491], [6.816, 1.936, 17.508], [10.382, 2.701, 12.381], [9.482, 6.729, 19.123], [4.178, 9.261, 15.928], [1.26, 1.727, 17.396], [3.723, 8.826, 17.587], [1.051, 1.128, 14.789], [0.592, 4.099, 17.883], [1.805, 6.641, 18.625], [2.453, 1.423, 13.752], [4.194, 7.855, 14.933], [9.425, -0.171, 18.534], [9.49, 3.02, 15.602], [7.939, 5.051, 15.497], [4.467, 3.385, 12.616], [1.017, 6.555, 15.75], [9.673, 5.257, 18.089], [7.844, 1.42, 14.599], [7.996, 9.549, 17.93]]}, "run_times": ["melt and quench of 2 cells with the learned potential PET-MAD, 64 runs (163 atoms): 3,071 to 5,896 s each on 4 vCPUs (AMD EPYC, Intel Xeon).", "r²SCAN relaxation, 128 runs (163 atoms): 116 to 960 s each on 16 vCPUs (AMD EPYC, Intel Xeon).", "HSE06 single point, 4 runs (163 atoms): 497 to 855 s each on 16 vCPUs (AMD EPYC, Intel Xeon)."]}